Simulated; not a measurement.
{"formula": "Ag3MnF7", "space_group": "Cm", "property": "relaxed structure and formation energy", "method": {"name": "r²SCAN+U (U = 1.7 eV on Mn)", "program": "dft", "known_error": "On oxides and halides with a U in our tests, it missed measured formation enthalpies by 0.03 eV per atom and volumes by 1% on average. Its competing phases and elements may have used any of our builds. Put on one zero, their energies agreed within 0.13 meV per atom in nine of ten, but about one magnetic run in fifty ended in another state."}, "notes": ["A learned potential took the relaxation's first steps, and DFT finished it. No distortion of lower symmetry was looked for, except any that an order of spins or orbitals brings, so the crystal may be unstable against one.", "The hull is built from a list of measured and predicted phases of these elements, in the same method. Most of those were relaxed by a learned potential and then loosely by DFT, which in a few left the potential's cell as it was.", "The energies of the metals with a U, and of O₂, F₂ and Cl₂, each have a shift that is fitted to measured formation enthalpies.", "In our tests on fluorides of Cr and Co, the method favoured the metal's higher valence by about 0.2 eV per metal atom, which bears on the energy above the hull.", "A label such as Ag1 counts that element's sites, in the structure's order.", "The formation energy is relative to fcc Ag, Mn's fitted energy and F₂'s fitted energy.", "Its gap is called direct or indirect in the zone of the magnetic cell, which is twice as large as the crystal's primitive cell and folds its bands.", "In our tests on five chlorides and bromides, the gap in r²SCAN with a U was up to 1.5 eV too narrow. We have tested no fluoride, whose gap may be several eV too narrow.", "r²SCAN+U can choose the wrong magnetic order, or give one to a crystal that really has none."], "caution": "Some of these results are doubtful; see the notes after them.", "structure": {"cell": {"a": 8.145, "b": 7.432, "c": 6.076, "beta": 124.07}, "sites": [["Ag", "2a", 0, 0, 0], ["Ag", "4b", 0.0146, 0.2606, 0.5366], ["Mn", "2a", 0.5088, 0, 0.0379], ["F", "2a", 0.3348, 0, 0.1922], ["F", "2a", 0.6451, 0, 0.8061], ["F", "2a", 0.9819, 0, 0.3815], ["F", "4b", 0.1594, 0.3186, 0.2767], ["F", "4b", 0.3575, 0.1841, 0.7971]], "relaxed_in": "r²SCAN+U (U = 1.7 eV on Mn)", "before_relaxation": {"source": "a calculated one from the Alexandria database", "space_group": "Cm", "cell": {"a": 8.107, "b": 7.671, "c": 6.262, "beta": 122.84}, "sites": [["Ag", "2a", 0, 0, 0], ["Ag", "4b", 0.0173, 0.2626, 0.5203], ["Mn", "2a", 0.5111, 0, 0.0179], ["F", "2a", 0.3174, 0, 0.1453], ["F", "2a", 0.6673, 0, 0.8023], ["F", "2a", 0.9978, 0, 0.3684], ["F", "4b", 0.1566, 0.3237, 0.2574], ["F", "4b", 0.371, 0.1827, 0.78]]}}, "values": {"formation_energy_eV_per_atom": -1.796, "energy_above_hull_meV_per_atom": 55, "band_gap_eV": 0.18, "gap_is_direct": false, "least_direct_gap_eV": 0.21, "density_g_per_cm3": 5.58, "volume_Å3_per_atom": 13.85, "magnetic_order": "antiferromagnetic", "kind_of_order_is_decided_in_this_method": true, "net_moment_μB_per_formula_unit": 0.0, "dimensions_of_bonding": 3, "is_polar": true, "nearest_neighbours_Å": {"Mn–F": 1.85, "Ag–F": 2.1}, "neighbours": {"Ag1": "7 F at 2.29 to 2.77 Å", "Ag2": "7 F at 2.10 to 2.57 Å", "Mn": "6 F at 1.85 to 2.23 Å [MnF₆ octahedron, uneven bonds, angles 81 to 99°]", "F1 and F2": "1 Mn at 2.09 to 2.23 Å and 3 Ag at 2.24 to 2.50 Å", "F3": "3 Ag (2 at 2.10 and 1 at 2.40 Å, the nearest two 134° apart)", "F4 and F5": "1 Mn at 1.85 to 1.87 Å and 3 Ag at 2.38 to 2.77 Å"}, "shortest_distances_of_other_pairs_Å": {"Ag–Ag": 3.47, "Ag–Mn": 3.49}, "lowest_mixture_of_other_formulas": [{"formula": "Ag2MnF6", "space_group": "P4_2/mnm", "share_of_atoms": 0.818, "formation_energy_eV_per_atom": -2.002, "structure_is_from": "OQMD"}, {"formula": "AgF", "space_group": "P6_3/mmc", "share_of_atoms": 0.182, "formation_energy_eV_per_atom": -1.169, "structure_is_from": "our own calculations"}], "energy_above_that_mixture_meV_per_atom": 55}, "notes_on_the_results": {"notes": ["Through its 7 F, each Ag shares edges with 6 Ag and 2 Mn, and corners with 2 Ag and 2 Mn. Through its 6 F, Mn shares edges with 6 Ag, and corners with 6 Ag.", "Another structure of this formula, one from Alexandria in space group Cm too but with its atoms arranged differently, lies 32 meV per atom below the crystal. That structure has a formation energy of −1.828 eV per atom and 13.7 Å³ per atom, and is listed with 11 atoms in its primitive cell. On its own mesh of k-points, that structure's gap is 1.1 eV in r²SCAN+U (a full calculation may find another magnetic order, and a gap that differs by about 1 eV).", "The AgF in the mixture lies 20 meV per atom below a measured form, which is in space group Fm-3m (COD 9008598).", "Occupations of the d shells' natural orbitals, out of 1 for each spin, with U = 1.7 eV on Mn: Mn, majority 0.99 × 3, 0.98, 0.38 and minority 0.21, 0.12, 0.08, 0.06 × 2.", "The electrons with a U may settle in several states, and this is the lowest that a search found in this cell."]}, "run_times": {"relaxation_and_ground_state": ["The learned potential PET-OMat, first guess at the structure, which DFT may not use (11 atoms): 9 s on 4 vCPUs (AMD EPYC).", "r²SCAN+U single point, 8 runs (spin-polarised): from 17 s (22 atoms, 16 k-points, light settings) to 41 s (11 atoms, 60 k-points) on 4 vCPUs (AMD EPYC), summing to 3.2 min.", "r²SCAN+U single point, 8 runs (spin-polarised): from 14 s (22 atoms, 45 k-points, light settings) to 26 s (22 atoms, 48 k-points, light settings) on 16 vCPUs (AMD EPYC), summing to 2.6 min.", "r²SCAN+U search for the lowest filling of the orbitals, 2 runs (spin-polarised, light settings): 25 s (22 atoms, 8 k-points) and 31 s (11 atoms, 16 k-points) on 4 vCPUs (AMD EPYC).", "r²SCAN+U relaxation, 2 runs (spin-polarised): 35 s (22 atoms, 60 k-points, 6 steps) and 50 s (11 atoms, 252 k-points, 9 steps) on 16 vCPUs (AMD EPYC).", "r²SCAN+U single point with band energies, 2 runs (22 atoms, 126 k-points, spin-polarised): 36 s (bands at 29 k-points) and 75 s (bands at 152 k-points) on 16 vCPUs (AMD EPYC).", "Together these used 1.9 vCPU-hours."]}}